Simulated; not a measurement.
{"formula": "Zr3TiN4", "space_group": "R-3m", "property": "electron–phonon coupling and superconductivity", "method": {"name": "Harmonic phonons and their coupling to the electrons by linear response in r²SCAN, without spin–orbit coupling, and then the isotropic Eliashberg equations, with an assumed μ* of 0.13, the conventional value (arXiv:cond-mat/9604124), which we take at the phonons' root mean square energy", "program": "dft", "known_error": "In our tests on 39 superconductors it gave 0.3 to 5.5 times the measured transition temperature, and typically 1.3 times, on 20 its λ was typically 1.5 times the value inferred from experiment, and a few metals that hardly superconduct, or don't, got transitions of up to 12 K."}, "notes": ["The mesh of phonons stands for a supercell 13 Å wide. The electrons' smearing of 0.4 eV, with which the phonons were calculated, can hide a weak charge-density wave. For the sums over the Fermi surface, the phonons and their coupling were interpolated onto a much denser mesh.", "Our own script gets the gap at 0 K, which is Δ and not 2Δ, from the isotropic transition by Mitrović's fit, the coherence length from that gap, and the penetration depth from λ and the plasma energy, as means over directions for a crystal without defects."], "values": {"electron_phonon_coupling_lambda": 0.83, "lambda_by_the_element_that_moves": {"Zr": 0.44, "Ti": 0.15, "N": 0.24}, "three_lowest_branches_share_of_lambda_percent": 26, "most_strongly_coupled_share_of_the_zone_that_gives_half_of_lambda_percent": 44, "superconducting_temperature_K": 13, "superconducting_temperature_at_other_mu_star_K": {"0.10": 16, "0.16": 10}, "superconducting_temperature_anisotropic_K": 13, "superconducting_temperature_by_mcmillans_formula_K": 14, "superconducting_temperature_by_allen_and_dynes_formula_K": 15, "superconducting_gap_meV": 2.1, "gap_spread_percent": 34, "london_penetration_depth_nm": 38, "coherence_length_nm": 43, "sommerfeld_coefficient_with_phonon_enhancement_mJ_per_K2_per_mol_of_formula_units": 12, "states_of_both_spins_at_fermi_level_per_eV_per_atom": 0.35, "plasma_energy_eV": 7.0, "root_mean_square_fermi_speed_1e6_m_per_s": 0.79, "coupling_weighted_logarithmic_mean_phonon_energy_meV": 29, "coupling_weighted_root_mean_square_phonon_energy_meV": 37, "lambda_times_mean_square_phonon_energy_meV2": 1200, "phonon_energy_below_which_half_of_lambda_lies_meV": 26, "highest_phonon_energy_meV": 66}, "structure": {"cell": {"a": 3.188, "c": 31.149}, "sites": [["Zr", "3a", 0, 0, 0], ["Zr", "6c", 0, 0, 0.2471], ["Ti", "3b", 0, 0, 0.5], ["N", "6c", 0, 0, 0.1288], ["N", "6c", 0, 0, 0.3766]], "relaxed_in": "r²SCAN", "starting_structure": "a calculated one from the Alexandria database"}, "ground_state": {"method": "r²SCAN", "program": "dft", "energy_above_hull_meV_per_atom": 48, "magnetic_order": "none"}, "notes_on_the_results": {"notes": ["The anisotropic transition temperature is from equations that let the gap vary over the Fermi surface, and follow the density of states away from the Fermi level. At a quarter of that temperature, the middle 90% of the states at the Fermi level have gaps of 1.70 to 2.41 meV, a spread of 34% of their mean.", "With an eighth of the points on the mesh for the Fermi surface, λ comes out within 1%, and the transition 0.1 K higher. The full mesh's density of states is within 3% of the converged one. The phonons' own mesh wasn't refined. At q = (0, 0, 1.5) and q = (0.5, 0, 0.5) in the reciprocal axes of the cell that is given, where a distortion would double the primitive cell, the phonons are merely interpolated, so an instability there could be missed."]}, "run_times": {"this_property": ["r²SCAN single point, 2 runs (8 atoms): 6 s (1,024 k-points) and 8 s (98 k-points) on 4 vCPUs (AMD EPYC).", "r²SCAN relaxation (8 atoms, 432 k-points, 4 steps): 7 s on 4 vCPUs (AMD EPYC).", "r²SCAN DFPT electron–phonon coupling with its ground state, Boltzmann resistivity and Eliashberg equations (8 atoms, 432 k-points, 16-point q-mesh, 8,192-point fine k- and q-mesh): 11 min on 60 vCPUs (AMD EPYC).", "Together these used 11 vCPU-hours."]}}